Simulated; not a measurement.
{"formula": "CrN", "space_group": "Fm-3m", "property": "the elastic constants, and the bulk, shear and Young's moduli, in a hybrid", "method": {"name": "small strains in a hybrid, starting from the crystal as relaxed in r²SCAN0", "program": "dft", "run_in": "r²SCAN0", "as_run": ["The DFT code strained the relaxed crystal in r²SCAN0. Its stresses aren't corrected for its coarse k-mesh, since r²SCAN may not hold this insulator's state."], "in_general": "The crystal is strained slightly along each independent direction, in the hybrid that relaxed it and its own magnetic order. Each cell's atoms are relaxed on a coarse k-mesh, and r²SCAN's change of stress on a fine one corrects for that, except in a magnetic or correlated insulator, or where a strain nearly closes r²SCAN's gap. The moduli are Hill's means at 0 K. The DFT code relaxes the crystal and each strained cell's atoms, and gives the stresses. Our own scripts combine them and fit the constants."}, "caution": "Some of these results are doubtful; see the notes after them.", "values": {"bulk_modulus_in_GPa": 288, "shear_modulus_in_GPa": 226, "Young's_modulus_in_GPa": 538}, "structure": {"cell": {"a": 4.146}, "sites": [["Cr", "4a", 0, 0, 0], ["N", "4b", 0.5, 0.5, 0.5]], "relaxed_in": "r²SCAN0", "starting_structure": "a measured one from the Crystallography Open Database"}, "notes_on_the_results": {"notes": ["The DFT code strained the relaxed crystal in r²SCAN0. Its stresses aren't corrected for its coarse k-mesh, since r²SCAN may not hold this insulator's state.", "Elastic constants in GPa (atoms relaxed under strains of about 1%, averaged over magnetic domains): C₁₁ = 661, C₁₂ = 102, C₄₄ = 196.", "A polycrystal, by Hill's mean: bulk modulus 288 GPa, shear modulus 226 GPa, Young's modulus 538 GPa, Poisson's ratio 0.19."]}, "run_times": {"this_calculation": ["r²SCAN0 relaxation in a fixed cell for the elastic constants, 7 runs (8 atoms, 108 k-points, spin-polarised): from 2.0 min (3 steps) to 4.9 min (5 steps) on 16 vCPUs, summing to 25 min."]}}